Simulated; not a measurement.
{"formula": "CdAl2Te4", "space_group": "I-4", "property": "lattice thermal conductivity", "of": {"temperature_K": 600}, "method": {"name": "the phonons' Boltzmann equation with three-phonon, four-phonon and isotope scattering, and wave-like tunnelling between branches, on forces from r²SCAN+rVV10", "program": "The DFT code, phono3py 4.13 and FourPhonon 1.3, with our own scripts for the force constants", "known_error": "In our test of r²SCAN near 300 K on 44 crystals that are bonded in three dimensions, it lay typically 13% above single crystals' measured values and 50% above polycrystals', and one in ten was off by a factor of 2."}, "notes": ["The crystal is taken as perfectly ordered, and any mixing of its elements on one kind of site, as in a solid solution, would usually lower the conductivity, and greatly if their masses differ widely.", "The conductivity is a mean over directions, for the perfect lattice as it is at 0 K, whether or not that survives to this temperature.", "The force constants were fitted to the forces in 206 randomly displaced supercells, with Born charges found by perturbation theory with r²SCAN.", "The strongest bonds set the cubic forces' share, which says little of a loosely held atom.", "The carriers' medians are weighted by the heat that each mode carries, and that of the free path needn't be the product of the other two. These medians follow whichever modes still carry the heat, so more scattering can raise them.", "Branches are counted from the lowest at each wavevector.", "The phonons' mesh has 1,694 wavevectors, and a listed mode's share of the heat is that of all its equivalent wavevectors together. The modes nearest Γ also stand for the longer waves that the mesh misses, so their shares, and those of the lowest frequencies, depend on the mesh. The four-phonon rates are sampled at random, so the lifetime and share of a mode that is scattered mostly that way can be far off.", "Tunnelling between branches is in the conductivity, and is left out of the shares of the heat and of the medians.", "Wavevectors q are in the reciprocal axes of the conventional cell.", "The values leave out spin–orbit coupling.", "The remaining notes are on the crystal's structure and ground state.", "The gap in r²SCAN+rVV10 is typically 20 to 30% too narrow, by our tests.", "With spin–orbit coupling a gap in r²SCAN+rVV10 is usually too narrow, so it needn't be nearer the real one than the gap without."], "caution": "Some of these results are doubtful; see the notes after them.", "structure": {"cell": {"a": 6.193, "c": 11.782}, "sites": [["Cd", "2a", 0, 0, 0], ["Al", "2b", 0, 0, 0.5], ["Al", "2c", 0, 0.5, 0.25], ["Te", "8g", 0.2261, 0.2455, 0.6378]], "relaxed_in": "r²SCAN+rVV10", "starting_structure": "a calculated one from the Materials Project"}, "values": {"conductivity_W_per_m_K": 1.7, "conductivity_by_axis_W_per_m_K": {"a": 1.7, "b": 1.7, "c": 1.8}, "isotopically_pure_conductivity_W_per_m_K": 1.7, "conductivity_in_100_nm_grains_W_per_m_K": 1.2, "conductivity_by_axis_within_one_100_nm_grain_W_per_m_K": {"a": 1.1, "b": 1.1, "c": 1.2}, "frequency_below_which_heat_is_carried_in_100_nm_grains_cm-1": {"50%": 33, "90%": 79}, "percent_of_heat_by_the_lowest_three_branches_in_100_nm_grains": 78, "lattice_thermal_diffusivity_mm2_per_s": 1.4, "isochoric_heat_capacity_MJ_per_m3_K": 1.26, "heat_carriers": {"median_free_path_nm": 38, "median_speed_km_per_s": 1.7, "median_lifetime_ps": 19, "percent_of_heat_capacity_that_carries_half_the_heat": 0.91}, "frequency_below_which_heat_is_carried_cm-1": {"50%": 28, "90%": 67}, "percent_of_heat_by_frequency_cm-1": {"0 to 10": 7, "10 to 20": 22, "20 to 30": 25, "30 to 40": 22, "40 to 50": 9, "50 to 60": 2, "60 to 70": 3, "70 to 80": 3, "80 to 90": 1, "90 to 100": 1, "over 100": 5}, "percent_of_heat_by_branch": {"1": 35, "2": 29, "3": 22, "4": 1, "5": 1, "6": 2, "7 to 21": 10}, "modes_that_carry_the_most_heat": [{"branch": 3, "at": "q = (1/11, 0, 1/7)", "equivalent_wavevectors": 8, "frequency_cm-1": 22, "speed_km_per_s": 3.4, "lifetime_ps": 31, "percent_of_heat": 3.0}, {"branch": 3, "at": "q = (1/11, 0, 0)", "equivalent_wavevectors": 4, "frequency_cm-1": 15, "speed_km_per_s": 3.0, "lifetime_ps": 59, "percent_of_heat": 2.9}, {"branch": 1, "at": "q = (1/11, 0, 0)", "equivalent_wavevectors": 4, "frequency_cm-1": 10, "speed_km_per_s": 2.0, "lifetime_ps": 130, "percent_of_heat": 2.8}, {"branch": 1, "at": "q = (1/11, 0, 1/7)", "equivalent_wavevectors": 8, "frequency_cm-1": 9, "speed_km_per_s": 1.5, "lifetime_ps": 130, "percent_of_heat": 2.4}, {"branch": 2, "at": "q = (1/11, 0, 0)", "equivalent_wavevectors": 4, "frequency_cm-1": 11, "speed_km_per_s": 2.2, "lifetime_ps": 87, "percent_of_heat": 2.3}, {"branch": 3, "at": "q = (0, 0, 1/7)", "equivalent_wavevectors": 2, "frequency_cm-1": 13, "speed_km_per_s": 3.1, "lifetime_ps": 110, "percent_of_heat": 2.2}, {"branch": 1, "at": "q = (1/11, 1/11, 1/7)", "equivalent_wavevectors": 8, "frequency_cm-1": 13, "speed_km_per_s": 2.0, "lifetime_ps": 71, "percent_of_heat": 2.1}, {"branch": 2, "at": "q = (1/11, 0, 1/7)", "equivalent_wavevectors": 8, "frequency_cm-1": 14, "speed_km_per_s": 2.2, "lifetime_ps": 48, "percent_of_heat": 2.0}], "heat_capacity_weighted_anharmonic_linewidth_percent_of_frequency": 2.2, "cubic_forces_at_classical_thermal_displacements_percent_of_harmonic": 27, "four_phonon_percent_of_heat_carrying_phonons_scattering": 16, "tunnelling_percent_of_conductivity": 4}, "ground_state": {"method": "r²SCAN+rVV10", "program": "dft", "energy_above_hull_meV_per_atom": 0, "magnetic_order": "none"}, "notes_on_the_results": {"notes": ["The conductivity would be 22% higher without four-phonon scattering, and 1% lower in the relaxation-time approximation.", "Our own correction for the longest sound waves, which phono3py's mesh samples poorly, gives 10% of the conductivity.", "The grains' walls are taken to scatter every phonon. The conductivity in grains includes 0.08 W/(m K) of tunnelling, which was calculated again with the walls' scattering added to the modes' widths. The values by axis within one grain include tunnelling.", "Tunnelling isn't calculated again for the mean values without four-phonon scattering and with one isotope of each element, but is held at 0.07 W/(m K).", "By the fitted force constants, the lowest optical mode at Γ is 53 cm⁻¹, moving the atoms mostly perpendicular to c, with 66% of its kinetic energy on Te and 31% on Cd; and the lowest mode of the waves that double the cell, at q = (1/2, 1/2, 0), is 35 cm⁻¹, with 65% of its kinetic energy on Te and 28% on Cd. Under 40 cm⁻¹ the fit can be off by tens of cm⁻¹, and can hide a weak instability. A mode can be low because its atoms are heavy, so these shares needn't show which atom is held most loosely.", "A separate calculation of its harmonic spectrum, by frozen waves, found no imaginary mode at its own wavevectors."]}, "run_times": {"this_property": ["Drawing of randomly displaced supercells: 1 s on 4 vCPUs (AMD EPYC).", "r²SCAN+rVV10 single point, 97 runs: from 6 s to 23 s (both of those: 28 atoms, 9 k-points) on 16 vCPUs, summing to 21 min.", "r²SCAN+rVV10 single point, 113 runs: from 9 s (21 atoms, 9 k-points) to 71 s (28 atoms, 12 k-points) on 4 vCPUs, summing to 49 min.", "r²SCAN DFPT permittivity and Born charges with their ground state (7 atoms, 75 k-points, 7×7×7 k-mesh for the density and further k-points of its own for the field's response): 80 s on 4 vCPUs (AMD EPYC 9R45).", "phono3py and FourPhonon, phonon Boltzmann transport with three-phonon scattering and randomly sampled four-phonon processes, after a fit of force constants to given forces (7 atoms, 1,694 three-phonon q-points): 3.7 min on 16 vCPUs (Intel Xeon).", "Together these used 10 vCPU-hours."]}}